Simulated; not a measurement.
{"formula": "ErFeO3", "space_group": "Pnma", "property": "the electronic and static permittivities, Born charges and optical vibrations at Γ", "method": {"name": "the dielectric response, starting from the crystal as relaxed in RPBE", "program": "our DFT code", "run_in": "RPBE", "as_run": ["Our DFT code calculated the response to a field and the vibrations at Γ by perturbation theory in RPBE, for the relaxed crystal, in its magnetic order."], "by_quantity": ["birefringence: RPBE, of the electrons alone, at long wavelengths; in size", "refractive index: RPBE, of the electrons alone, at long wavelengths"], "in_general": "Perturbation theory gives the electronic permittivity and, except in most magnets, the Born charges. Where it can't take the ground state's functional, another stands in. Harmonic vibrations give the ions' part. Against measurements, r²SCAN's electronic permittivity was typically 5% off (HSE06's 2%), at worst 31% high or 66% low, and the top frequency 3%. Across 120 crystals, r²SCAN's static permittivity was typically 4% off below 20, and 21% above. Our DFT code gives the electrons' response and force constants. A repeat uses VASP. Our own scripts take slopes where runs give only forces or Berry phases, impose symmetry and sum rules, find the modes, and apply Gonze and Lee's formulas.", "caveats": ["In our tests r²SCAN's ε∞ was 7% above measurement in GaAs, but 29% in Cu₂O, whose band edge has d states.", "Our PAW files hold the 4f electrons of Er in the core, as those of a trivalent ion, so its 4f moments and levels are left out unless a method treats that shell by name."]}, "notes": ["Our DFT code calculated the response to a field and the vibrations at Γ by perturbation theory in RPBE, for the relaxed crystal, in its magnetic order."], "caution": "Some of these results are doubtful; see the notes after them.", "structure": {"cell": {"a": 5.662, "b": 7.728, "c": 5.294}, "sites": [["Er", "4c", 0.073, 0.25, 0.4775], ["Fe", "4a", 0, 0, 0], ["O", "4c", 0.4545, 0.25, 0.6214], ["O", "8d", 0.193, 0.5622, 0.6933]], "relaxed_in": "RPBE", "starting_structure": "a measured one from the Crystallography Open Database"}, "values": {"electronic_permittivity": 10.06, "static_permittivity": 54.4, "refractive_index": 3.171, "birefringence": 0.172, "lowest_optical_vibration_at_Γ_in_cm⁻¹": 59, "highest_vibration_at_Γ_without_the_longitudinal_shift_in_cm⁻¹": 537, "highest_vibration_at_Γ_with_the_longitudinal_shift_in_cm⁻¹": 550}, "notes_on_the_results": {"notes": ["Electronic permittivity ε∞, with the ions held: 10.75 along a, 9.76 along b and 9.66 along c, with a mean of 10.06. Well below the gap and above the vibrations, the mean gives a refractive index of 3.171, and the birefringence is 0.172. In RPBE, whose gaps are usually too narrow, the least direct gap is only 0.74 eV, so the index and the figures that follow from it may be too large. In our tests r²SCAN's ε∞ was 7% above measurement in GaAs, but 29% in Cu₂O, whose band edge has d states.", "Born charges in e, as means over directions: Er +3.85 (principal values +3.57, +3.71 and +4.27), Fe +4.84, O1 −2.89 (principal values −3.70, −2.93 and −2.05), O2 −2.90 (principal values −3.94, −2.51 and −2.25).", "Static permittivity, with the ions free and the cell held: 52.0 along a, 63.9 along b and 47.2 along c, with a mean of 54.4. Of the 44.3 that the ions add to the mean, 9.25 comes from the vibration at 119 cm⁻¹ (kinetic energy 69% O and 24% Er), 6.89 from that at 194 cm⁻¹ (67% O, 20% Fe and 13% Er) and 6.86 from that at 187 cm⁻¹ (62% Fe and 33% O). The lowest vibration that adds 0.1 or more is at 88 cm⁻¹ (75% Er and 22% Fe), and adds 0.88. The polar vibrations' mean frequency, weighted by what each adds and taken over inverse squares, is 164 cm⁻¹.", "Optical vibrations at Γ, without the longitudinal shift, run from 59 to 537 cm⁻¹, and number 57. The lowest one's kinetic energy is 76% Er and 14% O, and the highest one's 100% O. With the field that a long polar wave brings, the highest frequency in any direction is 550 cm⁻¹, and that vibration's kinetic energy is 87% O and 11% Fe."], "on_the_method": {"caveats": ["In RPBE, whose gaps are usually too narrow, the least direct gap is only 0.74 eV, so the index and the figures that follow from it may be too large."]}}, "run_times": {"this_calculation": ["Our DFT code, RPBE DFPT Γ-point phonons, permittivity and Born charges with their ground state (20 atoms, 180 k-points, 720-point k-mesh for the field's response in a reduced basis, spin-polarised): 68 min on 16 vCPUs (Intel Xeon)."]}}